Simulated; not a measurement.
{"formula": "In2WO4", "space_group": "P-3m1", "property": "refractive index and optical absorption", "method": {"name": "r²SCAN+U by independent particles, moved to HSE06's gap, without excitons, local fields, phonons or spin–orbit coupling", "program": "dft", "known_error": "In our tests on 54 crystals with direct gaps over 1.2 eV, it missed the refractive index measured below the gap by 3% on average, while Abbe numbers were about a quarter too high, and absorption near the edge was often only half the measured."}, "notes": ["If p, d or f levels of W form a band edge, spin–orbit coupling mixes them, which can brighten a weak or forbidden transition, though not one that parity forbids.", "The onsets share the error of HSE06's gap. In our tests on 25 oxides of early transition metals to which it gave 2 to 4 eV, HSE06 missed the measured gap, mostly an edge of absorption, by 0.4 eV on average, and was usually too wide.", "Coordinates of k are in the reciprocal axes of the conventional cell.", "The remaining notes are on the crystal's structure and ground state.", "In our tests on oxides, the gap in r²SCAN with a U missed measured ones by 0.5 eV on average, and was about as often too wide as too narrow."], "caution": "The crystal's structure or ground state is in some doubt; see the notes after the results.", "values": {"refractive_index_at_long_wavelengths": 2.25, "electronic_permittivity": 5.06, "refractive_index_at_589_nm": 2.41, "refractive_index_at_589_nm_by_polarisation": {"across c": 2.48, "along c": 2.26}, "birefringence_at_long_wavelengths": 0.131, "birefringence_at_589_nm": 0.216, "abbe_number": 9.2, "onset_of_direct_absorption_at_1_per_μm_eV": 3.24, "onset_above_band_gap_eV": 0.5, "onset_of_direct_absorption_at_10_per_μm_eV": 3.26, "direct_absorption_at_589_nm_per_μm": 0, "efficiency_of_an_ideal_solar_cell_0.5_μm_thick_by_direct_absorption_percent": 2.1}, "structure": {"cell": {"a": 6.162, "c": 8.229}, "sites": [["In", "1a", 0, 0, 0], ["In", "1b", 0, 0, 0.5], ["In", "2d", "1/3", "2/3", 0.1839], ["W", "2d", "1/3", "2/3", 0.6731], ["O", "2d", "1/3", "2/3", 0.454], ["O", "6i", 0.1766, 0.8234, 0.7461]], "relaxed_in": "r²SCAN+U (U = 3 eV on W)", "starting_structure": "a guess, made by putting other elements into another crystal's structure, and relaxing or resizing it with learned potentials"}, "ground_state": {"method": "r²SCAN+U", "program": "dft", "energy_above_hull_meV_per_atom": 228, "magnetic_order": "none"}, "notes_on_the_results": {"notes": ["Every transition is moved up by 0.49 eV, which makes the least direct gap 3.24 eV, as in HSE06. The band gap in HSE06 is 2.74 eV, and without phonons nothing is absorbed between the two.", "The transition across r²SCAN+U's least direct gap, at a point near k = (0.48, 0, 0.29), is weak: its Kane energy 2|p|²/m is 0.87 eV, as a mean over polarisations (1.3 across c and 0.00 along c). The first transition at that point whose mean Kane energy is 1 eV or more lies 0.31 eV higher. But absorption is strong just above that gap, so the transition across the least direct gap doesn't describe the edge.", "The polarisations' onsets lie close together: their spread, from where one reaches 1 per μm to where all do, is 0.04 eV.", "Up to 10 eV, the mean ε₂, smoothed by 0.1 eV, has 5 peaks, of which the lowest in energy and the most prominent are 6.1 at 3.7 eV, 5.7 at 4.7 eV, 5.7 at 7.0 eV and 5.6 at 8.5 eV.", "Sunlight (AM1.5G) offers 3.6 mA/cm² above the band gap of 2.74 eV, of which a film 500 nm thick on a mirror, with no reflection at its front, absorbs 1.0 by direct transitions. With only the radiative loss of a perfect absorber with that gap, a film's efficiency would be 2.1%. With so indirect a gap a real film also absorbs with a phonon's help, as silicon does, and could be far more efficient.", "The remaining notes are on the crystal's structure and ground state.", "The lowest calculated mixture of competing phases rests on the fitted energy of W, with which that metal's compounds are usually off by 0.1 eV for each of its atoms, and seldom by over 0.3. Alloys and other metal-rich compounds of W are left out in r²SCAN+U, and one of them might lower the mixture."]}, "run_times": {"this_property": ["HSE06 single point with band energies (14 atoms, 36 k-points, bands at 4 k-points): 18 s on 16 vCPUs (AMD EPYC).", "r²SCAN+U single point with independent-particle optics (14 atoms, 144 k-points, 127 bands, k·p interpolation between the k-points): 49 s on 4 vCPUs (AMD EPYC).", "r²SCAN+U single point with independent-particle optics (14 atoms, 144 k-points, 1 k-point for the optics, 36 empty bands): 23 s on 4 vCPUs (AMD EPYC).", "Together these used 9.6 vCPU-minutes."]}}